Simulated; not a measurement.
{"title": "Selective deposition: a molecule's loss from a full layer of Si(nPr)(OMe)₃ [trimethoxy(propyl)silane] on bare TiN(100), by heat", "notation": "A star marks what is bound to the surface. Where an atom or a bond is called the face's, it may be the layer's.", "scope": "Only a few sorts of loss were searched, and “the by-product” is whatever leaves the layer. The molecule's going back as it came isn't among them. What a scission leaves on the metal wasn't followed further. No other isomer of what leaves was searched.", "series": [{"series": "Selective deposition: a molecule's loss from a layer of Si(nPr)(OMe)₃ [trimethoxy(propyl)silane] on each surface, by heat", "what_changes": "the surface"}, {"series": "Selective deposition: a molecule's loss from a layer of each inhibitor on bare TiN(100), by heat", "what_changes": "the inhibitor"}], "method": {"slab": "The slab was cut from the bulk crystal, with 4 atomic layers. The lowest 2 are held at the bulk's places. Its pattern was then repeated in a wider cell. It carries a layer of SiC₅H₁₃O₂ and CH₃O from Si(nPr)(OMe)₃, held by Si–N and O–Ti bonds (Si(nPr)(OMe)₃ → SiC₅H₁₃O₂* + CH₃O*), with 3 in the cell, or 1.7 per nm². Learned potentials proposed that packing, and it's full by our own criterion. For each sort of loss up to three molecules were tried, from the half that the potential finds better held (or the nearest pairs, for a disulfide), and the easiest is given. A weaker one may go sooner, and the last ones later. For this record DFT relaxed all but the 80 held atoms of the slab's 238 (Ti₈₀Si₃C₁₈H₄₈N₈₀O₉), in a periodic cell of 13.36 by 13.36 Å at 90° (1.78 nm²) that is 27.5 Å high.", "dft": "Plane-wave PAW DFT, with a cutoff of 540 eV (around which the plane waves fade out), a 2×2 mesh of k-points shifted from Γ by 0.5 and 0.5 of a step, Gaussian smearing of 0.2 eV and a dipole correction. Structures were converged on r²SCAN+rVV10's own forces, to 0.03 eV/Å unless a doubt says otherwise, by our optimiser, in which a learned potential only chooses the next point. Each energy is then a single point with a search for lower electronic states, magnetic ones included. The values in optB88-vdW, rev-vdW-DF2 and RPBE are such single points on r²SCAN+rVV10's structures, and not those methods' own minima or saddles. RPBE has no dispersion term, so can put a state that dispersion binds, as it does a large adsorbed molecule, far too high.", "search_for_reactions": "The sorts of reaction were chosen by rule, from the molecule's groups and the face's sites. Each was searched with the potential PET-MAD (PET-MAD-S 1.6, learned from r²SCAN without spin), with D3(BJ) added, from many conformers at a few sites of each kind, by climbing from half-made bonds and by driving them. DFT followed the likeliest paths of the likeliest sorts, going by their tops and by how firmly their products are held. A product is its own path's, and a lower one may lie at another site. A saddle has a negative curvature in DFT, and was followed down on both sides. No barrier was searched for between the layer and a path's own start. A lower path, or another reaction altogether, may exist.", "warnings": "The optimiser's points go through the program's interface for dynamics, which can warn of a trajectory's energy whenever the search jumps to an unrelated structure. A real change of electronic state at a given structure shows against its single point, and is then listed as a doubt.", "states": "All of these are r²SCAN+rVV10's, unless a key names another method. An atom's number is its place in the cell, and a bonded neighbour is any atom within about 1.3 times the sum of the covalent radii, which at a saddle can be a mere contact. Energies count from the surface before the step, with any arriving gas far away. An imaginary wavenumber is from DFT's curvature along a direction that the optimiser's model gave, so its size is a lower limit. The dipole is the whole cell's, and is positive where its positive end is on top. Positions are those of the molecule and the atoms that hold it, with the vacuum along +z."}, "known_errors": ["This method's transition states missed our check against measurements: r²SCAN+rVV10 put 18 of 19, mostly of small molecules on silicon and metals, lower against the gas than experiments do, and was off by 0.38 eV on average (76% of their mean size, or 3.7 decades in a rate at 250 °C), and rev-vdW-DF2 by 0.30 eV (59%). A second check judged r²SCAN+rVV10's mean errors by pass marks that we fixed beforehand. Its measurements are mostly of small molecules, and its desorptions mostly of weakly bound ones, near 200 K. The 55 free-energy barriers to desorption from metals were 22% off, mostly too high, which passes, but is no better than guessing one value for all (rev-vdW-DF2 was 30% off, mostly too low, and misses). Without Au and Ag r²SCAN+rVV10's error is 32%, which would miss. The 31 on bare oxides and graphite were 18% off, which passes (rev-vdW-DF2 was 29% off, and misses). The 20 prefactors of desorption were 1.5 decades off, mostly too high, which only just passes, but is no better than guessing one value for all. The 16 free-energy barriers to a first reaction on metals were 26% off, mostly too low, which misses (rev-vdW-DF2 was 26% off, mostly too low, and misses). The 14 free-energy barriers to a layer's decomposition on metals were 51% off, mostly too high, which misses, and is no better than guessing one value for all (rev-vdW-DF2 was 50% off, and misses). The worst was four times too high, in a perfect layer that left its fragments no free site, and 3 more layers gave no value. The 10 chances that a precursor reacts at a collision were 4.2 decades off, too high in 8, which misses, and is no better than guessing one value for all (rev-vdW-DF2 was 4.0 decades off, too high in 8, and misses). About half of those references are our estimates from the dose that saturates a face, whereas the calculation is for its best site. The 12 chances that H₂ or CH₄ reacts at a collision with a metal were 1.6 decades off, too high in 12, which passes (rev-vdW-DF2 was 1.0 decades off, too high in 10, and passes). The 43 full layers' densities were 27% off, which misses. On metals the outcome was right for 42 of 43 molecules that react on heating, and 18 of 27 that leave whole, which misses. Another 5 of its slowest cases hadn't ended. No rate was checked for a precursor of Mo, Ru or Hf, on a native oxide, or for any precursor on a layer.", "Outside the rates, energies are electronic ones, extrapolated to no smearing, with no zero-point, thermal or entropy terms and no spin–orbit coupling. They hold for this slab and coverage, and the slab's size wasn't varied for this case.", "The layer is one small, perfect patch, and its neighbours' rearranging adds noise to every energy. A molecule beside a gap, a step or an earlier loss may go much sooner. One that has made further bonds to the face or to its neighbours, which this layer leaves out, may go much later.", "These are calculated steps on ideal slabs, and no forecast of whether or where a film grows, even where the methods agree. A rule that we built on such steps called 22 of 50 published cases of selective deposition rightly (44%), where always saying “no selectivity” gets 25."], "doubts": ["Some of these results are doubtful; see the notes after them."], "reactions": [{"sort": "Si–C scission", "equation": "C₅H₁₃O₂Si* → C₃H₇* + C₂H₆O₂Si*", "reacting_bonds": {"where_the_path's_search_began": "with the C brought to a Ti atom bonded to five N, for the second molecule that was tried", "bonds_to_break": ["Si187–C190"], "pairs_that_the_search_drew_together": ["C190–Ti127"]}, "outcome": "One saddle was found on the path.", "doubts": ["Some of these results are doubtful; see the notes after them."], "values": [{"quantity": "energy of the highest saddle, from the surface before it", "eV": {"r²SCAN+rVV10": 1.63, "optB88-vdW": 1.57, "rev-vdW-DF2": 1.56, "RPBE": 1.63}, "agreement": "The slab's 3 methods with dispersion agree on the sign, and span 0.07 eV, or 4% of r²SCAN+rVV10's value. RPBE, without dispersion, has the same sign as r²SCAN+rVV10."}, {"quantity": "reaction energy with all the products on the surface, from the surface before it", "eV": {"r²SCAN+rVV10": 1.6, "optB88-vdW": 1.5, "rev-vdW-DF2": 1.52, "RPBE": 1.61}, "agreement": "The slab's 3 methods with dispersion agree on the sign, and span 0.10 eV, or 6% of r²SCAN+rVV10's value. RPBE, without dispersion, has the same sign as r²SCAN+rVV10."}], "notes": ["Where two minima follow each other on the path, the saddle between them wasn't located. They can differ in conformation or in bonding."], "states": [{"state": "the path's start", "is": "a minimum", "energy_eV": 0.0, "lengths_Å": {"Si187–C190": 1.86, "C190–Ti127": 3.61}}, {"state": "intermediate 1", "is": "a minimum", "energy_eV": 0.17, "lengths_Å": {"Si187–C190": 1.86, "C190–Ti127": 3.5}}, {"state": "the saddle", "is": "a saddle", "energy_eV": 1.63, "lengths_Å": {"Si187–C190": 2.81, "C190–Ti127": 2.36}, "imaginary_wavenumber_per_cm": 55, "bonded_neighbours_Å": {"Ti127": "N150 2.04, N145 2.11, N149 2.14, N107 2.18, N144 2.25, C190 2.36", "Si187": "O199 1.77, O204 1.79, N144 1.83", "C190": "H196 1.10, H197 1.11, C189 1.52, Ti127 2.36"}, "bader_charges_e": {"Ti127": 1.9, "Si187": 1.77, "C190": -0.38}, "work_function_eV": 2.51, "dipole_e_Å": -0.01}, {"state": "the path's end", "is": "a minimum", "energy_eV": 1.6, "lengths_Å": {"Si187–C190": 3.1, "C190–Ti127": 2.33}, "bonded_neighbours_Å": {"Ti127": "N150 2.02, N145 2.10, N149 2.16, N107 2.19, N144 2.27, C190 2.33", "Si187": "O199 1.75, O204 1.79, N144 1.84", "C190": "H196 1.10, H197 1.13, C189 1.52, Ti127 2.33"}, "bader_charges_e": {"Ti127": 1.89, "Si187": 1.77, "C190": -0.32}, "work_function_eV": 2.5, "dipole_e_Å": 0.01}], "positions_Å": {"the saddle": "N107 9.34 1.34 10.26; Ti127 9.47 1.32 12.43; N144 7.34 2.02 12.46; N145 10.03 3.35 12.32; N149 8.70 -0.67 12.33; N150 11.39 0.65 12.31; Si187 7.24 2.18 14.28; C189 9.68 1.18 16.05; C190 9.99 1.77 14.69; H196 9.92 2.86 14.76; H197 11.05 1.53 14.50; O199 5.52 2.54 14.36; O204 6.97 0.41 14.43", "the path's end": "N107 9.35 1.34 10.27; Ti127 9.51 1.34 12.45; N144 7.34 2.03 12.52; N145 10.02 3.37 12.28; N149 8.71 -0.66 12.34; N150 11.40 0.64 12.30; Si187 7.19 2.11 14.35; C189 10.28 1.19 15.86; C190 10.27 1.99 14.56; H196 9.81 2.96 14.75; H197 11.36 2.22 14.37; O199 5.50 2.55 14.39; O204 6.89 0.35 14.43"}, "notes_on_the_results": {"doubts": ["Its top has no imaginary vibration among the atoms that were moved, so it's very flat, or needs more of the face to move.", "At the saddle none of the step's own bonds is clearly forming or breaking: each is either well beyond a bond's length or little changed by the unstable mode, in which H194 moves most. So it's either a very loose saddle or that of another motion on the way, such as a group's turning. Values that rest on it are this path's, and a better path may lie lower."]}}], "rates": {"about": "Rates are by transition-state theory, from each named method's energies on r²SCAN+rVV10's structures, with a value for each temperature. The spread is the range of the methods' logarithms. rev-vdW-DF2 and optB88-vdW are close kin, so their agreement shows little. Gases are ideal, with their translation, rigid rotation, symmetry number and spin. Estimated vibrations come from a rule of ours, which turns a gas's rigid motions into soft vibrations and is fitted to calculated ones, so their prefactors are only typical ones. On 919 calculated states, most of them outside that fit, it misses the free energy's thermal part by 12% on average (about 13-fold in a rate at 280 °C), and by far more with bulky ligands, so it's shifted to match a like calculated state where there is one. “At once” marks a constant over kT/h, about 10¹³ s⁻¹, where this theory fails and no spread is given. A reaction's rate is how fast an unreacted site is converted for good, if that were its only reaction. A product can fall back until its by-product leaves, or until a further step uses it up, which is assumed to take a second. Only the time that a site spends unreacted is counted, so a rate can exceed that step's. Tunnelling, other conformers and a weakly bound molecule's free gliding are left out, so the spread isn't the whole error. These are single steps on an ideal face, and not rates of growth.", "celsius": [150, 250, 350, 450], "reactions": [{"equation": "C₅H₁₃O₂Si* → C₃H₇* + C₂H₆O₂Si*", "note": "By r²SCAN+rVV10 at 150 °C its product mostly falls back, so its rate rests on the assumed further step, and would be higher if that is quicker, as when its parts move apart on the metal or one of them desorbs.", "vibrations": "estimated", "over_its_transition_state": {"log10_prefactor_per_second_at_250_C": 13.5, "arrhenius_activation_energy_eV_at_250_C": {"r²SCAN+rVV10": 1.68, "rev-vdW-DF2": 1.61, "optB88-vdW": 1.61}, "log10_rate_constant_per_second": {"r²SCAN+rVV10": [-6.5, -2.7, -0.1, 1.8], "rev-vdW-DF2": [-5.7, -2.0, 0.5, 2.3], "optB88-vdW": [-5.7, -2.1, 0.4, 2.3], "spread": [0.8, 0.7, 0.6, 0.5]}}, "log10_reverse_rate_constant_per_second": {"r²SCAN+rVV10": [12.6, 12.7, 12.9, 13.0], "rev-vdW-DF2": [12.5, 12.7, 12.8, 12.9], "optB88-vdW": [12.2, 12.4, 12.6, 12.7], "spread": [0.4, 0.3, 0.3, 0.3]}, "log10_rate_of_first_reaching_its_product_per_site_per_second": {"r²SCAN+rVV10": [-6.5, -2.7, -0.1, 1.8], "rev-vdW-DF2": [-5.7, -2.0, 0.5, 2.3], "optB88-vdW": [-5.7, -2.1, 0.4, 2.3], "spread": [0.8, 0.7, 0.6, 0.5]}, "log10_rate_per_site_per_second": {"r²SCAN+rVV10": [-19.1, -15.4, -13.0, -11.2], "rev-vdW-DF2": [-18.1, -14.7, -12.3, -10.6], "optB88-vdW": [-17.9, -14.5, -12.2, -10.5], "spread": [1.2, 0.9, 0.8, 0.7]}}]}, "notes_on_the_results": {"doubts": ["In C₅H₁₃O₂Si* → C₃H₇* + C₂H₆O₂Si* nothing was followed to the gas. Its products lie where the path ended, which may be far above their lowest places. So the molecule may decompose nearly as fast as it crosses that top.", "Its molecules also rest on the face by a fully bonded N, O or S. Scissions at that atom weren't searched, so the layer may go far sooner than this."]}, "run_times": ["r²SCAN+rVV10 relaxation, with the learned potential PET-MAD choosing the steps, 2 runs (238 atoms): 491 to 680 s each on 16 vCPUs (AMD EPYC, Intel Xeon).", "r²SCAN+rVV10 single point, with a search for lower electronic states, 6 runs (238 atoms): 1,092 to 1,825 s each on 16 vCPUs (AMD EPYC, Intel Xeon).", "search for the step's paths with the learned potential PET-MAD and D3(BJ) (238 atoms): 9,774 s on 32 vCPUs (AMD EPYC).", "r²SCAN+rVV10 search for saddles and their ends in the DFT code, with the learned potential PET-MAD choosing the steps (238 atoms): 27,858 s on 16 vCPUs (AMD EPYC).", "rev-vdW-DF2 single point, with a search for lower electronic states (238 atoms): 597 s on 16 vCPUs (AMD EPYC).", "optB88-vdW single point, with a search for lower electronic states (238 atoms): 858 s on 16 vCPUs (Intel Xeon).", "RPBE single point, with a search for lower electronic states (238 atoms): 483 s on 16 vCPUs (AMD EPYC).", "rev-vdW-DF2 single points on 2 structures in the DFT code, with a search for lower electronic states (238 atoms): 3,012 s on 16 vCPUs (Intel Xeon).", "optB88-vdW single points on 2 structures in the DFT code, with a search for lower electronic states (238 atoms): 1,573 s on 16 vCPUs (AMD EPYC).", "RPBE single points on 2 structures in the DFT code, with a search for lower electronic states (238 atoms): 1,992 s on 16 vCPUs (Intel Xeon).", "r²SCAN+rVV10 force constants by finite differences in the DFT code, 2 runs (238 atoms): 6,422 to 9,016 s each on 16 vCPUs (Intel Xeon)."]}